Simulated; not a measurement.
{"material": "amorphous SiO₂/largely crystalline HfO₂ with an oxide layer of 75% Nb and 25% Ge", "family": "dipole layers between amorphous silica and largely crystalline hafnia", "design": {"dopant": "Ge", "codopant": "Nb", "share": 75}, "added_cations_1e14_per_cm2": {"Ge": 1.81, "Nb": 5.44}, "method": "Learned potentials made this structure. NEP89 quenched the two films, and PET-MAD relaxed them, and then, with every mass set to 25 u, melted the middle of the stack at 5000 K, held it at 3200 K for 4.5 ps, cooled it to 1400 K in 9 ps and then to 100 K, and relaxed it. r²SCAN at 500 eV (PAW, Γ point, dipole correction) then relaxed it for up to 12 steps, towards 0.12 eV/Å. Atoms tagged 0 stayed where the potentials put them, and those tagged 2 moved as one body. The undoped stacks' and crystalline oxides' values were calculated beforehand in the DFT code, with the same PAW files. A threshold shift is the vacuum step of a blank, which is the same stack with a layer of HfO₂, less this stack's.", "check_against_measurements": "This method missed its check: for six elements, differences between mean shifts were 0.32 V off, where 0.25 was allowed and predicting no change gives 0.44. That supports a large change's direction, and not its size. The other quantities are unchecked. No measured shift was compared for Ge. No measured shift was compared for Nb.", "limits": "There is no silicon channel, gate metal or fixed charge, and the layer was put at the interface by hand. The potentials have no explicit long-range electrostatics. PET-MAD's energies favour large dipoles more than r²SCAN's do, so it probably exaggerates differences between layers. The slab's free faces can set its gap. The melt's height is fixed by an assumed volume for each oxide, which the added thickness mostly repeats.", "note": "This is one small glass. Its step scatters from glass to glass by 0.6 to 1.2 V, depending on the layer, so only the mean of many is a prediction. A state's shares are as the DFT code divides it among the atoms, and another division would give other shares.", "zero_of_the_shifts": "The blank only adds HfO₂ to HfO₂, which should shift nothing, yet its vacuum step lies 0.26 ± 0.05 V from that of the stack with no layer, for an unknown cause. So the zero of these shifts is unsure by about that much, and those from the blank were mostly more negative than the measured ones. This layer's mean shift is negative from the blank and positive from the stack with no layer, so the calculation doesn't show which way it moves a threshold.", "threshold_shift_of_all_cells_V": {"mean": -0.16, "standard_error": 0.061, "cells": 126, "mean_from_the_stack_with_no_layer": 0.1}, "r2SCAN": {"vacuum_step_hafnia_less_silica_eV": -0.927, "slab_gap_eV": 2.846, "highest_filled_state_shares": {"O": 0.95, "Si": 0.0, "Hf": 0.05, "Nb": 0.0, "Ge": 0.0}, "lowest_empty_state_shares": {"O": 0.32, "Si": 0.01, "Hf": 0.01, "Nb": 0.66, "Ge": 0.0}, "threshold_shift_V": -0.598, "largest_force_left_eV_per_angstrom": 0.106, "dopants": {"Ge": {"effective_coordination_number": 3.97, "oxygen_bond_angstrom": 1.74, "share_of_its_oxygens_on_Si": 0.12, "share_of_its_oxygens_on_Hf": 0.88}, "Nb": {"effective_coordination_number": 4.66, "oxygen_bond_angstrom": 1.914, "share_of_its_oxygens_on_Si": 0.28, "share_of_its_oxygens_on_Hf": 0.6}}, "Si_O_Si_bridges": 44, "oxygens_on_one_Si": 8, "O_O_bonds": 0}, "structure_from_the_learned_potentials": {"cell_angstrom": [10.5, 10.5, 30.0], "elements": "O Si Si O O O Si O O O O Si O Si Si O Si Si O O O Si Si O O O O O O O O O Si O O O Si Si O O O Si O O O O Si O Si O Si O O O O Si O O Si Si O O Si Si O O Si O Si O O O Hf O O Hf O O Hf O O O Hf Hf Hf O O Hf O O Hf O O Hf O O O Hf O O O O O O Hf Hf O O O O O O O O O O O Hf Hf O O O O O O Hf Hf O O Hf O O Hf Hf Hf O O O O Hf O Hf Hf Hf O Nb O O O O Nb Nb O O O O Ge Nb O Nb O O O O O Nb Ge O O O O", "tags": "110111100111101011111011101101111001010000000011000001100111110010010000122122112221122122111222111111122111211212221221112122122211222221111221111111111111111111111111111", "positions_angstrom": [[1.754, 2.635, 9.594], [2.189, 8.338, 9.511], [0.545, 3.571, 9.024], [0.051, 2.828, 12.36], [10.343, 4.362, 10.271], [6.668, 2.06, 12.077], [4.041, 4.09, 12.92], [4.433, 6.752, 5.437], [5.133, 9.379, 5.933], [5.592, 10.404, 10.732], [4.84, 5.496, 9.658], [9.951, 4.251, 11.863], [7.168, 9.473, 14.19], [8.955, 9.348, 7.073], [4.129, 9.453, 13.393], [5.259, 4.156, 5.493], [7.775, 7.934, 10.725], [5.043, 8.894, 10.752], [0.411, 0.155, 12.465], [4.503, 2.049, 9.768], [8.354, 4.187, 12.198], [8.358, 6.497, 8.327], [1.737, 10.15, 11.752], [5.64, 4.296, 12.612], [3.348, 0.821, 15.715], [4.256, 7.725, 7.874], [8.644, 6.808, 9.909], [0.1, 5.461, 12.755], [6.817, 6.023, 8.251], [6.619, 4.78, 16.608], [6.227, 7.939, 10.192], [4.83, 8.462, 12.301], [5.701, 0.955, 9.507], [9.848, 2.943, 8.05], [9.446, 10.3, 8.287], [8.427, 5.922, 14.491], [4.066, 5.213, 5.871], [3.052, 2.29, 10.521], [5.896, 3.523, 7.903], [5.955, 1.586, 5.978], [10.474, 4.151, 5.76], [6.244, 3.152, 6.357], [1.408, 8.662, 8.11], [2.59, 8.597, 5.87], [10.284, 9.016, 6.148], [8.441, 7.936, 7.647], [6.88, 3.646, 11.781], [9.533, 1.258, 10.598], [6.064, 0.06, 6.591], [7.864, 3.404, 6.171], [1.165, 8.214, 6.577], [2.559, 4.74, 5.423], [1.379, 4.453, 7.926], [7.316, 1.208, 9.364], [2.627, 0.869, 11.171], [1.242, 4.994, 6.375], [0.971, 6.608, 6.406], [2.507, 6.727, 9.473], [9.9, 1.354, 12.191], [8.65, 0.298, 9.647], [3.65, 8.954, 9.943], [6.866, 4.033, 10.206], [9.262, 3.897, 6.835], [3.867, 6.323, 8.664], [1.28, 8.991, 10.685], [5.434, 0.229, 8.091], [4.122, 8.143, 6.276], [8.341, 9.435, 10.508], [6.134, 4.733, 8.964], [9.126, 5.378, 7.477], [7.634, 10.082, 6.434], [3.843, 5.244, 7.47], [2.48, 10.146, 20.408], [5.58, 7.679, 22.76], [5.579, 10.402, 22.567], [2.767, 9.598, 16.473], [9.08, 7.678, 22.759], [7.332, 5.193, 24.521], [9.432, 9.099, 16.469], [7.446, 6.451, 20.842], [9.082, 10.402, 22.567], [0.329, 2.752, 24.571], [9.08, 3.9, 24.148], [5.613, 5.512, 20.432], [5.818, 2.361, 19.61], [3.829, 5.193, 24.522], [9.078, 2.428, 22.759], [3.347, 4.126, 17.805], [3.829, 8.001, 24.573], [7.329, 2.751, 24.577], [7.673, 7.584, 18.835], [9.186, 8.73, 18.363], [0.895, 1.018, 20.638], [9.081, 9.149, 24.15], [0.33, 8.001, 24.573], [0.331, 10.444, 24.524], [5.628, 0.42, 18.898], [8.848, 4.893, 20.45], [3.01, 9.884, 18.419], [4.507, 4.011, 19.627], [6.913, 1.271, 20.949], [2.636, 5.878, 18.623], [0.017, 5.729, 16.004], [0.329, 5.194, 24.522], [2.08, 3.899, 24.148], [10.074, 1.917, 16.202], [3.751, 6.317, 20.926], [4.026, 8.774, 14.848], [7.33, 10.442, 24.524], [3.971, 1.105, 20.879], [9.754, 3.243, 20.013], [9.082, 5.153, 22.564], [3.692, 3.021, 14.101], [2.081, 10.402, 22.567], [5.58, 5.153, 22.565], [5.58, 2.428, 22.761], [8.649, 5.774, 18.572], [5.58, 3.9, 24.148], [7.329, 6.564, 23.048], [3.936, 5.292, 16.25], [0.852, 9.43, 16.361], [0.182, 5.968, 20.817], [2.08, 2.427, 22.759], [7.352, 2.395, 18.236], [3.83, 2.752, 24.574], [3.83, 1.313, 23.05], [1.974, 5.33, 20.439], [7.33, 8.001, 24.575], [2.079, 5.153, 22.565], [2.08, 9.149, 24.149], [6.981, 3.967, 20.355], [1.92, 8.242, 20.036], [0.329, 6.563, 23.047], [5.581, 9.149, 24.15], [0.328, 1.313, 23.048], [2.08, 7.679, 22.757], [3.83, 10.443, 24.525], [4.978, 0.32, 13.384], [7.223, 8.94, 20.223], [8.532, 5.465, 16.489], [5.761, 6.889, 14.567], [7.329, 1.313, 23.05], [3.829, 6.564, 23.047], [3.544, 7.739, 18.984], [4.3, 8.986, 20.53], [5.866, 10.108, 20.52], [2.117, 3.256, 16.563], [7.86, 7.515, 16.531], [8.711, 1.094, 13.249], [0.901, 1.849, 14.745], [0.153, 6.542, 14.36], [3.836, 6.672, 15.076], [9.622, 8.132, 14.53], [1.892, 3.524, 19.448], [6.579, 1.912, 15.036], [3.508, 7.738, 16.935], [2.55, 2.248, 15.178], [6.823, 0.823, 13.587], [8.849, 0.422, 16.15], [7.433, 7.551, 14.17], [1.906, 7.076, 14.62], [8.777, 3.426, 16.198], [0.366, 1.601, 17.946], [7.752, 7.512, 12.295], [3.605, 5.543, 13.504], [6.634, 2.953, 16.669], [0.58, 2.289, 19.501], [2.587, 9.541, 12.963], [3.286, 3.502, 11.589], [4.908, 2.781, 17.465], [5.595, 6.909, 18.936]]}, "structure_after_r2SCAN": {"cell_angstrom": [10.5, 10.5, 30.0], "elements": "O Si Si O O O Si O O O O Si O Si Si O Si Si O O O Si Si O O O O O O O O O Si O O O Si Si O O O Si O O O O Si O Si O Si O O O O Si O O Si Si O O Si Si O O Si O Si O O O Hf O O Hf O O Hf O O O Hf Hf Hf O O Hf O O Hf O O Hf O O O Hf O O O O O O Hf Hf O O O O O O O O O O O Hf Hf O O O O O O Hf Hf O O Hf O O Hf Hf Hf O O O O Hf O Hf Hf Hf O Nb O O O O Nb Nb O O O O Ge Nb O Nb O O O O O Nb Ge O O O O", "tags": "110111100111101011111011101101111001010000000011000001100111110010010000122122112221122122111222111111122111211212221221112122122211222221111221111111111111111111111111111", "positions_angstrom": [[1.775, 2.65, 9.591], [2.208, 8.33, 9.5], [0.545, 3.571, 9.024], [0.151, 2.822, 12.322], [10.366, 4.381, 10.257], [6.764, 2.012, 12.004], [4.158, 4.039, 12.891], [4.433, 6.752, 5.437], [5.133, 9.379, 5.933], [5.614, 10.374, 10.712], [4.841, 5.492, 9.658], [10.026, 4.246, 11.854], [7.326, 9.456, 14.201], [8.955, 9.348, 7.073], [4.218, 9.417, 13.362], [5.259, 4.156, 5.493], [7.824, 7.929, 10.727], [5.079, 8.86, 10.721], [0.481, 0.146, 12.452], [4.537, 2.048, 9.764], [8.434, 4.154, 12.177], [8.358, 6.497, 8.327], [1.809, 10.143, 11.746], [5.741, 4.255, 12.553], [3.526, 0.73, 15.696], [4.256, 7.725, 7.874], [8.682, 6.807, 9.899], [0.205, 5.449, 12.722], [6.817, 6.023, 8.251], [6.857, 4.729, 16.572], [6.284, 7.925, 10.174], [4.865, 8.404, 12.26], [5.723, 0.944, 9.508], [9.848, 2.943, 8.05], [9.446, 10.3, 8.287], [8.613, 5.906, 14.464], [4.066, 5.213, 5.871], [3.08, 2.291, 10.506], [5.896, 3.523, 7.903], [5.955, 1.586, 5.978], [10.474, 4.151, 5.76], [6.244, 3.152, 6.357], [1.408, 8.662, 8.11], [2.59, 8.597, 5.87], [10.284, 9.016, 6.148], [8.441, 7.936, 7.647], [6.973, 3.6, 11.732], [9.59, 1.255, 10.572], [6.064, 0.06, 6.591], [7.864, 3.404, 6.171], [1.165, 8.214, 6.577], [2.559, 4.74, 5.423], [1.379, 4.453, 7.926], [7.338, 1.192, 9.357], [2.666, 0.855, 11.12], [1.242, 4.994, 6.375], [0.971, 6.608, 6.406], [2.504, 6.718, 9.465], [9.992, 1.354, 12.156], [8.675, 0.296, 9.651], [3.681, 8.927, 9.925], [6.926, 4.035, 10.169], [9.262, 3.897, 6.835], [3.867, 6.323, 8.664], [1.33, 8.978, 10.696], [5.434, 0.229, 8.091], [4.122, 8.143, 6.276], [8.378, 9.441, 10.527], [6.134, 4.733, 8.964], [9.126, 5.378, 7.477], [7.634, 10.082, 6.434], [3.843, 5.244, 7.47], [2.715, 9.999, 20.412], [5.851, 7.566, 22.738], [5.85, 10.289, 22.544], [2.948, 9.51, 16.455], [9.35, 7.565, 22.736], [7.602, 5.079, 24.499], [9.604, 9.094, 16.448], [7.724, 6.375, 20.811], [9.353, 10.288, 22.544], [0.6, 2.638, 24.549], [9.35, 3.786, 24.126], [5.889, 5.414, 20.412], [6.196, 2.294, 19.545], [4.099, 5.08, 24.499], [9.348, 2.314, 22.736], [3.632, 4.024, 17.778], [4.1, 7.888, 24.551], [7.6, 2.638, 24.554], [7.906, 7.529, 18.837], [9.356, 8.736, 18.341], [1.161, 0.919, 20.604], [9.352, 9.035, 24.128], [0.601, 7.887, 24.55], [0.601, 10.33, 24.501], [5.874, 0.364, 18.864], [9.149, 4.842, 20.417], [3.236, 9.759, 18.396], [4.826, 3.899, 19.59], [7.17, 1.184, 20.918], [2.935, 5.764, 18.602], [0.224, 5.711, 15.968], [0.599, 5.08, 24.499], [2.351, 3.785, 24.125], [10.323, 1.9, 16.183], [4.035, 6.194, 20.907], [4.156, 8.711, 14.803], [7.6, 10.328, 24.501], [4.208, 0.936, 20.882], [10.075, 3.2, 20.0], [9.352, 5.039, 22.541], [3.891, 2.951, 14.068], [2.351, 10.288, 22.544], [5.851, 5.04, 22.543], [5.851, 2.314, 22.738], [8.928, 5.738, 18.532], [5.851, 3.786, 24.126], [7.6, 6.45, 23.025], [4.163, 5.201, 16.205], [1.032, 9.362, 16.351], [0.464, 5.892, 20.806], [2.351, 2.314, 22.736], [7.67, 2.32, 18.159], [4.1, 2.638, 24.552], [4.1, 1.199, 23.027], [2.249, 5.242, 20.419], [7.601, 7.887, 24.553], [2.35, 5.039, 22.542], [2.351, 9.035, 24.126], [7.303, 3.902, 20.321], [2.183, 8.078, 20.013], [0.6, 6.45, 23.025], [5.851, 9.036, 24.128], [0.599, 1.199, 23.026], [2.35, 7.566, 22.734], [4.1, 10.329, 24.502], [5.1, 0.261, 13.346], [7.403, 8.855, 20.228], [8.755, 5.435, 16.465], [5.93, 6.85, 14.574], [7.6, 1.2, 23.027], [4.1, 6.45, 23.025], [3.801, 7.634, 18.935], [4.536, 8.86, 20.499], [6.055, 10.044, 20.498], [2.37, 3.161, 16.562], [8.047, 7.482, 16.504], [8.807, 1.097, 13.207], [1.116, 1.836, 14.694], [0.315, 6.532, 14.325], [4.017, 6.597, 15.05], [9.785, 8.118, 14.518], [2.193, 3.426, 19.436], [6.739, 1.89, 14.965], [3.697, 7.637, 16.881], [2.77, 2.175, 15.153], [6.94, 0.78, 13.539], [9.075, 0.43, 16.097], [7.6, 7.529, 14.186], [2.076, 7.018, 14.582], [9.019, 3.402, 16.139], [0.605, 1.536, 17.92], [7.838, 7.515, 12.296], [3.743, 5.495, 13.472], [6.915, 2.9, 16.602], [0.869, 2.204, 19.478], [2.674, 9.568, 12.961], [3.337, 3.482, 11.587], [5.203, 2.713, 17.392], [5.853, 6.816, 18.904]]}, "run_times": ["melt and quench of 2 cells with the learned potential PET-MAD, 64 runs (171 atoms): 3,231 to 6,951 s each on 4 vCPUs (AMD EPYC).", "r²SCAN relaxation, 127 runs (171 atoms): 97 to 907 s each on 16 vCPUs (AMD EPYC, Intel Xeon).", "HSE06 single point, 4 runs (171 atoms): 388 to 1,281 s each on 16 vCPUs (AMD EPYC, Intel Xeon)."]}